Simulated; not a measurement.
{"formula": "MnFeAs", "space_group": "P4/nmm", "property": "magnetic ground state among collinear orders", "method": {"name": "r²SCAN", "program": "dft", "known_error": "On metals of V to Ni other than oxides and halides in our tests, it told rightly whether a magnet has a net moment or is an antiferromagnet in 82 of 96, made strong magnets' net moments 14% too large on average, and gave moments to 13 of 22 that have no magnetic order."}, "notes": ["The moments are spins alone, and a site's is that within a sphere whose radius is about 0.4 of its atom's shortest bond.", "Moments that are too large can reverse the polarisation's sign, as they do in iron.", "r²SCAN puts the magnetic metals Cr, Fe and Co too low in energy beside many of their compounds, so one that has been made can seem unstable, most of all where that element is among its competing phases.", "In our tests r²SCAN made most magnetic metals' net moments too large, a few by over half. A weak moment can be several times too large, and even a large one may not be real.", "In square sheets of Fe in tetrahedra, r²SCAN gives moments that are too large, and often a gap. Real crystals with such sheets are mostly metals, with smaller moments or, as in FeSe and LiFeAs, no magnetic order.", "r²SCAN's large moments on Mn made several metals' volumes over 5% too large in our tests."], "caution": "Some of these results are doubtful; see the notes after them.", "values": {"magnetic_order": "ferrimagnetic", "kind_of_order_is_decided_in_this_method": false, "net_moment_μB_per_formula_unit": 2.79, "magnetisation_T": 0.74, "site_moments_μB": {"Mn": [3.85, -3.78], "Fe": 2.78}, "spin_polarisation_at_fermi_level_percent": -54, "list_of_orders": [{"order": "the ground state's order (spins opposed in none of the Fe–Fe pairs at 2.57 Å, half of the Fe–Mn pairs at 2.88 Å and all of the Mn–Mn pairs at 3.30 Å)", "energy_meV_per_magnetic_atom": -108}, {"order": "spins opposed in none of the Fe–Fe pairs at 2.57 Å, all of the Fe–Mn pairs at 2.88 Å and all of the Mn–Mn pairs at 3.30 Å", "energy_meV_per_magnetic_atom": -89}, {"order": "spins opposed in none of the Fe–Fe pairs at 2.57 Å, none of the Fe–Mn pairs at 2.88 Å and all of the Mn–Mn pairs at 3.30 Å", "energy_meV_per_magnetic_atom": -63}, {"order": "Fe opposed to Mn (spins opposed in none of the Fe–Fe pairs at 2.57 Å, all of the Fe–Mn pairs at 2.88 Å and none of the Mn–Mn pairs at 3.30 Å)", "energy_meV_per_magnetic_atom": -53}, {"order": "parallel spins", "energy_meV_per_magnetic_atom": 0}, {"order": "spins opposed in all of the Fe–Fe pairs at 2.57 Å, half of the Fe–Mn pairs at 2.88 Å and all of the Mn–Mn pairs at 3.30 Å", "energy_meV_per_magnetic_atom": 82}]}, "measured": ["Measured: ordered moment 0.2 μB (for Fe, neutron diffraction)."], "structure": {"origin_choice": 2, "cell": {"a": 3.693, "c": 6.436}, "sites": [["Mn", "2c", 0.25, 0.25, 0.3436], ["Fe", "2a", 0.75, 0.25, 0], ["As", "2c", 0.25, 0.25, 0.7325]], "relaxed_in": "r²SCAN", "starting_structure": "a calculated one from the Materials Project"}, "ground_state": {"method": "r²SCAN", "program": "dft", "energy_above_hull_meV_per_atom": 4}, "notes_on_the_results": {"notes": ["By their coarse meshes of k-points, the list's energies can be several meV off.", "The polarisation is averaged over about 0.1 eV, and is negative since it favours the minority spin.", "The magnetic order is undecided, since the lowest states are too close to rank with confidence. One of them has opposed spins and no net moment, and the values are for another. Spins are parallel out to 2.61 Å, and opposed in half of the Fe–Mn pairs at 2.88 Å and in all of the Mn–Mn pairs at 3.30 Å.", "This is the lowest state found from 19 collinear starts. The list's distances and energies, per Mn or Fe atom, are from rougher runs with fewer k-points, on the structure relaxed from parallel spins. With the two compared states relaxed and with the full k-points, this state lies 117 meV per Mn or Fe atom below parallel spins. The list leaves out further states, from +32 up.", "By our own fit to the orders' energies, the couplings compete. So a non-collinear order, which this search leaves out, may be lower.", "In its magnetic order, a distortion shifts atoms by up to 0.02 Å, which is averaged out in the structure that is given."]}}